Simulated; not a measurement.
{"formula": "HgMoO4", "space_group": "C2/c", "property": "elastic stiffness", "method": {"name": "r²SCAN, from the stresses under strains of about 1% with the atoms relaxed, at 0 K", "program": "dft", "known_error": "In our tests of r²SCAN on semiconductors and insulators without moments, the bulk modulus was typically 6% from the measured one (167 crystals), and the shear modulus 4%, mostly too high (57)."}, "notes": ["The constants are the independent ones, in Voigt's notation, with x along a and y in the plane of a and b.", "The first three moduli are a polycrystal's, as Hill's means of Reuss's and Voigt's bounds, and they give the sound speeds and the Debye temperature. The hydrostatic bulk modulus is a single crystal's, in the limit of zero pressure. The minimum conductivity is Cahill's estimate of what vibrations alone would carry in the same solid fully disordered, at high temperature, and isn't the crystal's.", "An elastically stable crystal can still have unstable vibrations.", "The values leave out spin–orbit coupling.", "The remaining notes are on the crystal's structure and ground state.", "The gap in r²SCAN is typically 20 to 30% too narrow, by our tests."], "caution": "Some of these results are doubtful; see the notes after them.", "values": {"bulk_modulus_GPa": 71.7, "shear_modulus_GPa": 33.8, "young_modulus_GPa": 87.6, "poisson_ratio": 0.3, "elastically_stable": true, "elastic_constants_GPa": {"C11": 248, "C12": 85.3, "C13": 62.0, "C22": 80.3, "C23": 27.0, "C33": 112, "C44": 23.7, "C55": 31.4, "C66": 45.4, "C15": -17.8, "C25": -8.8, "C35": -9.0, "C46": -10.7}, "density_g_per_cm3": 7.24, "hydrostatic_bulk_modulus_GPa": 55.9, "bulk_modulus_bounds_GPa": [55.9, 87.6], "shear_modulus_bounds_GPa": [29.8, 37.8], "universal_anisotropy_index": 1.9, "bulk_over_shear_modulus": 2.12, "young_moduli_along_x_y_z_GPa": [145, 50.4, 95.1], "linear_compressibilities_along_x_y_z_per_TPa": [-1.69, 12.3, 7.28], "longitudinal_sound_speed_km_per_s": 4.02, "transverse_sound_speed_km_per_s": 2.16, "mean_sound_speed_km_per_s": 2.41, "debye_temperature_K": 300, "minimum_lattice_thermal_conductivity_W_per_m_K": 0.81}, "structure": {"cell": {"a": 11.279, "b": 6.135, "c": 5.139, "beta": 111.58}, "sites": [["Hg", "4c", 0.25, 0.25, 0], ["Mo", "4e", 0, 0.1911, 0.25], ["O", "8f", 0.0984, 0.0898, 0.0345], ["O", "8f", 0.113, 0.3633, 0.4706]], "relaxed_in": "r²SCAN", "starting_structure": "a measured one from the Crystallography Open Database"}, "ground_state": {"method": "r²SCAN", "program": "dft", "energy_above_hull_meV_per_atom": 0, "magnetic_order": "none"}, "notes_on_the_results": {"notes": ["The crystal is so anisotropic that its polycrystal's bulk modulus, and what follows from that, is only a rough guide."]}, "run_times": {"this_property": ["r²SCAN relaxation in a fixed cell for the elastic constants, 7 runs (12 atoms, 135 k-points): from 13 s (2 steps) to 75 s (6 steps) on 4 vCPUs, summing to 3.6 min.", "r²SCAN relaxation in a fixed cell for the elastic constants, 2 runs (12 atoms, 135 k-points): 3 s (5 steps) and 4 s (6 steps) on one H100 GPU.", "Together these used 14 vCPU-minutes and 7 s of an H100."]}}